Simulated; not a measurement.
{"formula": "PdCu9Au2", "space_group": "P4/mmm", "property": "electric field gradients and quadrupole couplings", "method": {"name": "r²SCAN", "program": "our DFT code", "known_error": "In our tests on 74 crystals, 83 quadrupole couplings of various elements lay typically 10% from the measured ones, and within 25% four times in five, though small ones can be far off."}, "notes": ["The gradients are for atoms at rest. Vzz is the tensor's principal value of largest size. A coupling is the size of eQVzz/h, for the isotope's tabulated quadrupole moment Q (Stone, IAEA, INDC(NDS)-0833, 2021). A site's number counts its element's sites in the structure's order. The gradients are calculated with harder PAW data than usual, which can change the gradients at elements other than Au by about a tenth.", "Spin–orbit coupling is left out, which can move the gradients at and beside Au. In our tests it moved some heavy elements' by next to nothing, and Bi's in Bi₂Se₃ by over half.", "The gradient at Pd is what is left of large parts that cancel. In our repeats of gradients over 0.3 × 10²¹ V/m² that passed our other checks, our DFT code's and VASP's sizes differed by over a quarter at 3 of 36 sites of Pd and 12 of 55 of Pt."], "caution": "Some of these results are doubtful; see the notes after them.", "values": {"sites": {"Pd": {"Vzz_1e21_V_per_m2": 0.11, "asymmetry": 0.0, "isotope": "105Pd", "quadrupole_coupling_size_MHz": 1.72, "highest_NQR_line_MHz": 0.516}, "Cu1": {"Vzz_1e21_V_per_m2": 2.76, "asymmetry": 0.0, "isotope": "63Cu", "quadrupole_coupling_size_MHz": 14.7, "highest_NQR_line_MHz": 7.35}, "Cu2": {"Vzz_1e21_V_per_m2": 1.75, "asymmetry": 0.03, "isotope": "63Cu", "quadrupole_coupling_size_MHz": 9.31, "highest_NQR_line_MHz": 4.65}, "Cu3": {"Vzz_1e21_V_per_m2": 1.66, "asymmetry": 0.0, "isotope": "63Cu", "quadrupole_coupling_size_MHz": 8.83, "highest_NQR_line_MHz": 4.41}, "Cu4": {"Vzz_1e21_V_per_m2": 2.01, "asymmetry": 0.04, "isotope": "63Cu", "quadrupole_coupling_size_MHz": 10.7, "highest_NQR_line_MHz": 5.36}}}, "structure": {"cell": {"a": 3.715, "c": 11.125}, "sites": [["Pd", "1a", 0, 0, 0], ["Cu", "1c", 0.5, 0.5, 0], ["Cu", "2e", 0, 0.5, 0.5], ["Cu", "2h", 0.5, 0.5, 0.3303], ["Cu", "4i", 0, 0.5, 0.1622], ["Au", "2g", 0, 0, 0.3311]], "relaxed_in": "r²SCAN", "starting_structure": "a calculated one from the Alexandria database"}, "ground_state": {"method": "r²SCAN", "program": "our DFT code", "energy_above_hull_meV_per_atom": 0, "magnetic_order": "none"}, "notes_on_the_results": {"notes": ["At Au, a coarser mesh of k-points changes the gradient by 24%.", "By Löwdin's projections, Au's d orbitals hold 9.73 electrons, and dxy + dx²−y² − (dxz + dyz)/2 − dz² is 0.00, with z along the axis of Vzz. These counts move charge from anions to cations, so they compare only between sites with like neighbours, and to about 0.03 electron. A positive imbalance makes Vzz more positive, but uneven p orbitals, which aren't counted, often outweigh it.", "At Pd, Cu1, Cu2, Cu3 and Cu4, a coarser mesh of k-points may change the gradient by up to a quarter, or by 0.04 × 10²¹ V/m² where it is small."]}, "run_times": {"this_property": ["Our DFT code, r²SCAN single point with electric field gradients (12 atoms, 1,152 k-points, 800 eV cutoff): 57 s on 16 vCPUs (Intel Xeon).", "Our DFT code, r²SCAN single point with electric field gradients (12 atoms, 588 k-points, 800 eV cutoff): 1.9 min on 4 vCPUs (Intel Xeon).", "Our DFT code, r²SCAN single point (12 atoms, 588 k-points): 56 s on 4 vCPUs (AMD EPYC).", "Together these used 27 vCPU-minutes."]}}